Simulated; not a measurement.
{"formula": "SiAs", "space_group": "Cmc2_1", "property": "relaxed structure and formation energy", "method": {"name": "r²SCAN+rVV10", "program": "dft", "known_error": "On layered crystals in our tests, it missed measured formation enthalpies by 0.08 eV per atom and volumes by 1.9% on average. Its competing phases and elements may have used any of our builds. Put on one zero, their energies agreed within 0.13 meV per atom in nine of ten, but about one magnetic run in fifty ended in another state."}, "notes": ["A learned potential took the relaxation's first steps, and DFT finished it. No distortion of lower symmetry was looked for, except any that an order of spins or orbitals brings, so the crystal may be unstable against one.", "The hull is built from a list of measured and predicted phases of these elements, in the same method. Most of those were relaxed by a learned potential and then loosely by DFT, which in a few left the potential's cell as it was.", "A label such as Si1 counts that element's sites, in the structure's order.", "The gap in r²SCAN+rVV10 is typically 20 to 30% too narrow, by our tests."], "values": {"formation_energy_eV_per_atom": -0.113, "energy_above_hull_meV_per_atom": 0, "cohesive_energy_eV_per_atom": 4.05, "band_gap_eV": 1.48, "gap_is_direct": false, "least_direct_gap_eV": 1.6, "density_g_per_cm3": 3.72, "volume_Å3_per_atom": 23.0, "magnetic_order": "none", "dimensions_of_bonding": 2, "is_polar": true, "nearest_neighbours_Å": {"Si–Si": 2.33, "Si–As": 2.37}, "neighbours": {"Si1, Si2, Si3, Si4, Si5 and Si6": "1 Si at 2.33 to 2.34 Å and 3 As at 2.37 to 2.41 Å [SiAs₃, with angles of 100 to 116°]", "As1, As2, As3, As4, As5 and As6": "3 Si at 2.37 to 2.41 Å"}, "lowest_mixture_of_other_formulas": [{"formula": "SiAs2", "space_group": "Pbam", "share_of_atoms": 0.75, "formation_energy_eV_per_atom": -0.104, "structure_is_from": "the Materials Project"}, {"formula": "Si", "share_of_atoms": 0.25}], "energy_above_that_mixture_meV_per_atom": -35}, "measured": ["Measured on SiAs (C2/m): band gap 1.45 eV (powder, diffuse reflectance).", "Measured on SiAs (C2/m): density 3.76 g/cm³."], "structure": {"cell": {"a": 3.664, "b": 21.223, "c": 14.201}, "sites": [["Si", "4a", 0, 0.0619, 0], ["Si", "4a", 0, 0.1684, 0.0415], ["Si", "4a", 0, 0.2037, 0.6096], ["Si", "4a", 0, 0.2062, 0.4454], ["Si", "4a", 0, 0.434, 0.9318], ["Si", "4a", 0, 0.4365, 0.0961], ["As", "4a", 0, 0.0011, 0.1432], ["As", "4a", 0, 0.1134, 0.3521], ["As", "4a", 0, 0.2293, 0.8984], ["As", "4a", 0, 0.3129, 0.6458], ["As", "4a", 0, 0.3437, 0.1893], ["As", "4a", 0, 0.4569, 0.3956]], "relaxed_in": "r²SCAN+rVV10", "before_relaxation": {"source": "a guess, made by putting other elements into another crystal's structure, and relaxing or resizing it with learned potentials", "space_group": "Cmc2_1", "cell": {"a": 3.665, "b": 21.235, "c": 15.209}, "sites": [["Si", "4a", 0, 0.06, 0], ["Si", "4a", 0, 0.1665, 0.0387], ["Si", "4a", 0, 0.2054, 0.6038], ["Si", "4a", 0, 0.2087, 0.4495], ["Si", "4a", 0, 0.4316, 0.9368], ["Si", "4a", 0, 0.4355, 0.0912], ["As", "4a", 0, 0.0005, 0.1348], ["As", "4a", 0, 0.1161, 0.3617], ["As", "4a", 0, 0.2268, 0.9047], ["As", "4a", 0, 0.3149, 0.636], ["As", "4a", 0, 0.3426, 0.1785], ["As", "4a", 0, 0.4593, 0.4029]]}}, "notes_on_the_results": {"notes": ["Through its 3 As, each Si shares corners with 6 Si (Si–As–Si 92 to 101°).", "The strongest bonds, judged by their lengths, form layers, and the shortest contact between those is As–As at 3.79 Å.", "The formation energy is relative to diamond Si and grey As.", "Another structure of this formula, one from the Materials Project in space group C2/m, is level with the crystal, and has nearly the same volume.", "No moments survive from a start with parallel spins.", "The band gap is indirect, from a point near k = (0.05, 0, 0) to a point near k = (0.33, 1, 0). The least direct gap lies at Γ. Here k is in the reciprocal axes of the conventional cell."]}, "run_times": {"relaxation_and_ground_state": ["The learned potential PET-MAD, first guess at the structure, which DFT may not use (24 atoms): 12 s on 4 vCPUs (AMD EPYC).", "r²SCAN+rVV10 single point (24 atoms, 20 k-points, spin-polarised): 15 s on 16 vCPUs (AMD EPYC).", "r²SCAN+rVV10 relaxation, 2 runs (24 atoms): 17 s (80 k-points, 2 steps) and 22 s (20 k-points, 7 steps) on 16 vCPUs (AMD EPYC).", "r²SCAN+rVV10 single point with band energies, 3 runs (24 atoms, 20 k-points): from 12 s (bands at 14 k-points) to 24 s (bands at 67 k-points) on 16 vCPUs (AMD EPYC), summing to 50 s.", "Together these used 29 vCPU-minutes."]}}